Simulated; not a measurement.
{"step": "B2* → 2 B*", "face": "CoAl(110)", "about": "Part of a survey of atoms and small clusters of C, B, Si and P, some with N or O, which a precursor or co-reactant might leave in the thermal atomic layer deposition of CoAl on itself. The slab was cut from the crystal at rev-vdW-DF2's lattice (a = 2.839 Å), and is 6.2 Å thick, with its lowest 50% of atoms held and Al and Co outermost. It's the face that NiAl and RhAl have lowest in rev-vdW-DF2, and its surface energy is 5% above that of CoAl's own lowest, (210), at the middle of the film's range of chemical potentials. In rev-vdW-DF2's tests of this slab with Cl, CO and an adatom, a finer k-mesh than the energies' moved an energy of adsorption by up to 0.02 eV (0.8%), a wider cell (where the site was the same) by 0.006 eV (0.3%), and more held layers by 0.04 eV (1.9%), where the percentages are of those energies' mean size. The clean slab has no moment in rev-vdW-DF2, but r²SCAN+rVV10 has a magnetic state that is 41 meV an atom lower, which isn't used.", "method": "Plane-wave PAW DFT in our DFT code. rev-vdW-DF2 made the structures and vibrations, from starts that learned potentials proposed, and r²SCAN+rVV10, optB88-vdW and RPBE are single points on those structures. optB88-vdW is close kin to rev-vdW-DF2, so their agreement shows little, and RPBE has no dispersion, so it binds large fragments too weakly. A star marks what is adsorbed. Each fragment is alone in its cell on a clean face, where a film that grows is crowded and rough. Energies are electronic, with no zero-point energy unless they say so. The slab is Al32Co32, with its lowest 32 atoms held, in a cell of 0.91 nm² by 20 Å, with a dipole correction. Its k-mesh is 2×2 shifted for structures and 3×3 shifted for energies, which are extrapolated from a Gaussian smearing of 0.2 eV. Each energy had a search for lower electronic states. rev-vdW-DF2's also tested for a magnet, and the other methods have spin only where it found one. Wavenumbers are with the slab held still, so by the reduced mass the stretch of a bond to one of its atoms is too low, by up to about half where that atom is much the lighter. Reactants and products are each at their lowest found, and apart, from runs that aren't among those timed here. Atoms count as bonded within 1.22 times the sum of their covalent radii plus 0.1 Å, and hollows of different stacking aren't told apart.", "search": "The learned potential PET-MAD began 18 scans and 40 guesses with the bonds half made, and refined the lowest, which it also tried at 24 other places. Another learned potential climbed from 32 copies of the lowest tops. DFT tried 2 of the lowest paths, and a lower one may exist. Moves between sites and conformers are taken to be faster than the step. One calculator jumped between all these structures, which is the likely cause of any warning on its trajectory's energy.", "known_errors": ["Against 15 barriers of small molecules on Ru, Rh, Ir and NiAl, derived from measurements (three are those of functionals that match molecular beams, one of them RPBE), the mean absolute error was 0.41 eV (46% of the mean size) in rev-vdW-DF2, 0.50 (55%) in r²SCAN+rVV10, 0.35 (39%) in optB88-vdW and 0.16 (18%) in RPBE. On average rev-vdW-DF2 put the 7 from the gas 0.56 eV (77%) too low, the 5 splittings on the surface 0.29 eV (31%) too low and the 3 recombinations 0.28 eV (22%) too high. In rev-vdW-DF2, 29 differences between them of over 0.2 eV (0.87 on average) were 58% off, and 86% had the right sign. So rev-vdW-DF2 missed our pass mark (0.2 eV and 25%, with differences under 50% off and 85% right in sign). RPBE met it. Trends between faces are barely tested. No measured case had a halogen, a precursor or a large ligand, or was on Mo or a silicide.", "No measured case had B, Si, P, a bare cluster or a C–C scission, and the error in an energy of formation grows with each atom.", "A random 162 steps were searched again on PET-MAD alone, about three times as hard and from another seed. In rev-vdW-DF2 its top was over 0.1 eV lower (about 14% of a typical barrier) in 24, and that much higher in 11. Only 10 of the lower ones were converged saddles that lead to the products, and those were at most 0.5 eV lower.", "As a test of the program alone, VASP made r²SCAN+rVV10 single points on the same structures for 1099 steps of smaller fragments without spin. Its barriers differed from our DFT code's by a mean 0.004 eV (0.6% of their mean size), and by at most 0.03."], "outcome": "The top is a saddle that was converged on DFT's forces, with a negative curvature along its mode. DFT relaxations from its two sides gave the structures before and after it. Those could stop at 0.05 eV/Å, so either may be a shelf and no true minimum.", "top_above_the_reactants_eV": {"rev-vdW-DF2": 0.19, "r²SCAN+rVV10": 0.09, "optB88-vdW": 0.24, "RPBE": -0.09, "range": "0.33 eV, 216% of their mean size (0.15 eV without RPBE)"}, "reaction_energy_eV": {"rev-vdW-DF2": -0.93, "r²SCAN+rVV10": -1.19, "optB88-vdW": -0.9, "RPBE": -1.09, "range": "0.29 eV, 28% of their mean size (0.29 eV without RPBE)", "signs": "agree"}, "rates": {"about": "By transition-state theory, at kT/h over the highest in free energy of the top and the two sides, with no tunnelling, diffusion or count of equivalent paths. Where two fragments meet, a constant is per site, and is to be multiplied by both coverages. The adsorbate's atoms vibrate harmonically on a rigid slab, with imaginary modes and those under 50 cm⁻¹ raised to that, which understates the entropy of what is loosely bound.", "°C": [200, 300, 400], "forward": {"rev-vdW-DF2_zero_point_change_to_the_top_eV": -0.06, "rev-vdW-DF2_prefactor_over_the_top_at_300_°C_per_s": "1.1e+13", "log10_rate_constant_per_s": {"rev-vdW-DF2": [11.5, 11.9, 12.1], "r²SCAN+rVV10": [12.6, 12.8, 12.9], "optB88-vdW": [11.0, 11.4, 11.7], "RPBE": [13.0, 13.1, 13.1], "range": [2.0, 1.7, 1.4], "range_without_RPBE": [1.6, 1.4, 1.2]}}, "backward": {"rev-vdW-DF2_zero_point_change_to_the_top_eV": -0.05, "rev-vdW-DF2_prefactor_over_the_top_at_300_°C_per_s": "1.3e+13", "log10_rate_constant_per_s": {"rev-vdW-DF2": [1.6, 3.6, 5.1], "r²SCAN+rVV10": [-0.1, 2.2, 3.9], "optB88-vdW": [1.4, 3.5, 4.9], "RPBE": [1.4, 3.5, 5.0], "range": [1.7, 1.4, 1.2], "range_without_RPBE": [1.7, 1.4, 1.2]}}}, "in_rev-vdW-DF2": {"apart": {"B2*": "B to 2 Al and 3 Co; B to 3 Al and 2 Co", "B*": "B to 2 Al and 2 Co"}, "along_the_path": {"before": {"eV_against_the_top_on_the_structures_mesh": -0.05, "parting_B1–B2_Å": 1.77, "bonded": "B to 2 Al and 2 Co (×2)"}, "top": {"eV_against_the_top_on_the_structures_mesh": 0.0, "parting_B1–B2_Å": 2.04, "bonded": "B to 2 Al and 2 Co (×2)"}, "after": {"eV_against_the_top_on_the_structures_mesh": -0.66, "parting_B1–B2_Å": 3.08, "bonded": "B to 2 Al and 2 Co (×2)"}}, "at_the_top": {"bonds_to_the_slab_Å": {"B1–Co(s)": [1.84, 1.92], "B1–Al(s)": [2.42, 2.42], "B2–Co(s)": [1.84, 1.91], "B2–Al(s)": [2.42, 2.42]}, "own_bonds_Å": {"B1–B2": 2.04}, "bader_charge_e": -0.9, "bader_charges_e": {"B1": -0.45, "B2": -0.45}, "work_function_eV": {"clean": 5.0, "with_it": 5.09}, "d_band_centre_of_the_bonded_atoms_when_clean_eV": -0.72, "moment_of_the_cell_μB": 0.74, "largest_move_of_a_slab_atom_Å": 0.32, "wavenumbers_cm-1": "98 271 345 426 620 625", "structure_Å": "B1 0.00 0.00 1.10; B2 1.18 1.67 1.10; Al(s) -1.96 0.91 0.03; Al(s) 1.51 -1.55 0.03; Co(s) -0.90 -1.27 -0.02; Co(s) 0.59 0.83 -0.43; Al(s) -0.33 3.22 0.03; Al(s) 3.14 0.76 0.03; Co(s) 2.08 2.94 -0.02"}}, "notes": ["In RPBE the top lies below the reactants or the products, so the barrier is only the rise to the higher of those."], "doubts": ["Some of these results are doubtful; see the notes after them."], "notes_on_the_results": {"doubts": ["B2* moves an atom of the slab by 1.26 Å, so it doesn't simply lie on the face as that was cut.", "On a rigid slab the saddle has no imaginary mode, so its lowest one is left out of the rates.", "The top has a moment, but r²SCAN+rVV10 would make the whole slab a magnet. So that method ran without spin, and its energy includes rev-vdW-DF2's change with spin, of -0.01 eV."]}, "run_times": ["a search for a fragment's poses with the learned potential PET-MAD (66 atoms): 103 s on 16 vCPUs (AMD EPYC).", "a search for a step's saddles with the learned potential PET-MAD (66 atoms): 373 s on 16 vCPUs (AMD EPYC).", "rev-vdW-DF2 search for a saddle and its ends in our DFT code, with the learned potential PET-MAD choosing the steps (66 atoms): 1,621 s on 16 vCPUs (Intel Xeon).", "rev-vdW-DF2 relaxation of a slab in our DFT code (64 atoms): 17 s on 16 vCPUs (AMD EPYC).", "rev-vdW-DF2 single point on a slab in our DFT code, with a search for lower electronic states, 4 runs (64 to 66 atoms): 13 to 308 s each on 16 vCPUs (AMD EPYC).", "r²SCAN+rVV10 single point on a slab in our DFT code, with a search for lower electronic states, 2 runs (64 to 66 atoms): 57 to 79 s each on 16 vCPUs (AMD EPYC).", "optB88-vdW single point on a slab in our DFT code, with a search for lower electronic states, 2 runs (64 to 66 atoms): 28 to 633 s each on 16 vCPUs (AMD EPYC, Intel Xeon).", "RPBE single point on a slab in our DFT code, with a search for lower electronic states, 2 runs (64 to 66 atoms): 27 to 438 s each on 16 vCPUs (AMD EPYC).", "searches for saddles and their ends with a learned potential, and not DFT (66 atoms): 14 s on one shared H100.", "rev-vdW-DF2 force constants of an adsorbate by finite differences in our DFT code (66 atoms): 94 s on 16 vCPUs (AMD EPYC)."]}